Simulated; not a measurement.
{"molecule": "RuOI", "what": "The cross section and rate for the ionisation of iodooxoruthenium by electrons, with its polarisability, in the gas", "formula": "IORu", "about": "Each species is calculated as one molecule in vacuum, in its lowest form found. Molecules are chosen to fill series, and some have never been made.", "series": ["The ions of MOI, in the gas", "The ions of Ru(O)X, in the gas", "The ions of RuOₙI, in the gas", "The ions of RuOIₙ, in the gas"], "method": {"structure": "The lowest form found of the neutral, a quartet, from starts that the learned potential OrbMol-v2 proposed. It was relaxed in ωB97X-D3(BJ), in PySCF.", "cross_section": "The binary-encounter-Bethe (BEB) model of Kim and Rudd (Phys. Rev. A 50, 3954), a formula with no fitted constant, on the binding and kinetic energies of Hartree–Fock orbitals from PySCF 2.15.1. Those are in def2-TZVP. The level with the largest share (84%) of the orbital that ωB97X-D3(BJ)'s ion lacks is moved to ωB97M-V's vertical ionisation energy, as is any that lies above that, and the others keep Hartree–Fock's energies, which are often too deep. The rates depend strongly on those levels, so they're rougher than the peak. It's the total over all the ions that a collision gives, but leaves out excitation followed by autoionisation. Orbitals of like energies are listed together. Atoms beyond Ne have that basis uncontracted, and SBKJC core potentials, after Huo and Kim (Chem. Phys. Lett. 319, 576). Ionisation from those cores is left out.", "on_G₀W₀'s_levels": "The same sum, on ωB97X-D3(BJ)'s orbitals in that basis, with their binding energies from PySCF's G₀W₀ (density-fitted, by analytic continuation), and with no level moved. Each estimates a band of the photoelectron spectrum, without spin–orbit coupling, though beyond about 20 eV a real band often breaks up into satellites. Levels that DFT puts deeper than 40 eV only keep DFT's energies, and are marked so. A level's make-up is Löwdin's, in the free atoms' orbitals. Each spin has levels of its own, which only roughly stand for the ion's multiplets.", "dipole_and_polarisability": "ωB97M-V without its VV10 term, in PySCF, with all electrons in x2c-TZVPPall and diffuse functions. The polarisability is the electronic part alone, from the dipole in small static fields."}, "checks_against_measurements": ["On 1 measured peak cross section of a transition metal's compound, BEB on Hartree–Fock's levels is off by 0.30 Å² (2.0%), but that is too few to judge. BEB on G₀W₀'s levels is off by 9.7%.", "The rates, and the cross sections away from the peak, aren't checked.", "On 23 measured first photoelectron bands of transition metals' compounds (mostly closed shells), G₀W₀ is off by a mean of 0.25 eV (2.6%) and at most 0.7 eV, which passes the limit of 5% that was set beforehand. Their deeper levels aren't checked.", "On 16 measured polarisabilities (of hydrides, halides, three metallocenes and OsO4), ωB97M-V is off by a mean of 0.31 Å³ (3.6%), which passes the limit of 6% that was set beforehand, as do its trends. It had no case like this one, so this counts as unchecked."], "doubts": ["Some of these results are doubtful; see the notes after them."], "vertical_ionisation_energy_eV": {"ωB97M-V": 9.24, "PBE0-D3(BJ)": 9.11, "r²SCAN-D4": 8.9, "B2GP-PLYP-D3(BJ)": 9.21, "CCSD(T)": 9.13}, "Hartree–Fock_orbitals_[binding_eV,kinetic_eV,electrons]": [[9.6, 19.4, 2, "moved to the ionisation energy"], [9.7, 16.9, 1], [9.9, 14.0, 1], [10.3, 23.5, 1], [11.3, 18.5, 1], [12.3, 61.2, 1], [12.7, 61.5, 1], [12.7, 71.7, 1], [14.5, 56.5, 1], [14.8, 56.3, 1], [14.9, 67.8, 1], [15.8, 68.0, 2], [17.4, 69.9, 1], [18.2, 63.3, 2], [23.7, 11.6, 2], [33.7, 82.0, 1], [34.9, 84.5, 1], [59.2, 60.1, 3], [65.7, 60.0, 2], [67.2, 59.6, 1], [87.2, 37.3, 1], [93.0, 37.1, 1], [560.5, 794.6, 2]], "BEB_cross_section_Å²": {"10 eV": 0.197, "12 eV": 1.2, "15 eV": 2.88, "20 eV": 5.41, "30 eV": 8.54, "50 eV": 10.7, "70 eV": 11.0, "100 eV": 10.5, "200 eV": 8.27, "500 eV": 4.88, "1000 eV": 2.97}, "its_peak": {"eV": 66, "Å²": 11.0}, "BEB_rate_coefficient_for_Maxwellian_electrons_m³_per_s": {"kT = 2 eV": {"value": 5.5e-16, "with_the_methods'_highest_and_lowest_ionisation_energies": [5.5e-16, 6.1e-16]}, "kT = 3 eV": {"value": 3.8e-15, "with_the_methods'_highest_and_lowest_ionisation_energies": [3.8e-15, 4.1e-15]}, "kT = 5 eV": {"value": 2.1e-14, "with_the_methods'_highest_and_lowest_ionisation_energies": [2.1e-14, 2.2e-14]}, "kT = 10 eV": {"value": 9.1e-14, "with_the_methods'_highest_and_lowest_ionisation_energies": [9.1e-14, 9.4e-14]}}, "on_G₀W₀'s_levels": {"G₀W₀_levels_[binding_eV,kinetic_eV,electrons,make-up]": [[9.0, 30.9, 1, "71% I 5p, 26% Ru 4d"], [9.1, 37.7, 1, "67% I 5p, 22% Ru 4d"], [9.2, 44.5, 1, "36% I 5p, 29% Ru 4d"], [9.8, 16.9, 1, "91% I 5p"], [9.8, 24.2, 1, "76% I 5p"], [10.2, 62.8, 1, "47% Ru 4d, 34% O 2p"], [10.7, 50.2, 1, "74% Ru 4d, 25% I 5p"], [10.9, 23.6, 1, "73% I 5p"], [10.9, 44.4, 1, "44% I 5p, 28% O 2p"], [11.6, 57.1, 1, "83% Ru 4d"], [12.3, 56.3, 1, "78% Ru 4d"], [12.7, 56.7, 1, "61% O 2p, 38% Ru 4d"], [13.0, 52.8, 1, "52% O 2p, 39% Ru 4d"], [13.9, 68.6, 1, "59% O 2p, 31% Ru 4d"], [14.7, 64.4, 2, "54% O 2p, 42% Ru 4d"], [14.9, 62.3, 1, "49% O 2p, 45% Ru 4d"], [20.7, 11.5, 2, "92% I 5s"], [27.9, 83.9, 1, "85% O 2s"], [29.3, 85.6, 1, "86% O 2s"], [53.7, 60.7, 2, "100% Ru 4p", "DFT's"], [55.6, 60.2, 3, "98% Ru 4p", "DFT's"], [57.0, 59.8, 1, "97% Ru 4p", "DFT's"], [77.7, 37.4, 1, "98% Ru 4s", "DFT's"], [79.6, 37.4, 1, "98% Ru 4s", "DFT's"], [524.3, 793.9, 2, "100% O 1s", "DFT's"]], "BEB_cross_section_Å²": {"10 eV": 0.239, "12 eV": 1.33, "15 eV": 3.31, "20 eV": 6.21, "30 eV": 9.76, "50 eV": 12.2, "70 eV": 12.6, "100 eV": 12.1, "200 eV": 9.56, "500 eV": 5.63, "1000 eV": 3.42}, "its_peak": {"eV": 68, "Å²": 12.6}, "BEB_rate_coefficient_for_Maxwellian_electrons_m³_per_s": {"kT = 2 eV": 6.2e-16, "kT = 3 eV": 4.3e-15, "kT = 5 eV": 2.4e-14, "kT = 10 eV": 1e-13}, "agreement": "Its first level, at 9.04 eV, is 2% below ωB97M-V's vertical ionisation energy. Its peak is 15% above that on Hartree–Fock's levels, and its rate at kT = 3 eV is 14% above theirs."}, "in_ωB97M-V": {"dipole_moment_D": 2.79, "mean_polarisability_Å³": 11.8}, "atoms_in_ωB97X-D3(BJ)_Å": "Ru 0.000 0.000 0.000; O -0.705 0.050 1.506; I 0.966 -2.163 -0.873", "notes_on_the_results": {"doubts": ["The doublet of RuOI lies too close to its quartet to be sure of its spin.", "In ωB97M-V, RuOI⁺ at the neutral's structure is a mixture of spins (⟨S²⟩ is 2.77, against 2.00 for a pure triplet), and no energy is corrected for that.", "The run of RuOI⁺ at the neutral's structure with spin–orbit coupling didn't converge in its own spin, so its values lack that shift."]}, "run_times": ["ωB97X-D3(BJ) relaxations of a neutral species, with its vibrations, and its single points in four functionals and with spin–orbit coupling, and its ions at that structure, its Hartree–Fock orbitals and its dipole in small fields, in PySCF (3 atoms): 1,225 s on 4 vCPUs (AMD EPYC).", "ωB97X-D3(BJ) single points of a neutral and its cation, with the neutral's Hartree–Fock orbitals and G0W0 levels, in PySCF (3 atoms): 40 s on 4 vCPUs (Intel Xeon)."]}